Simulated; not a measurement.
{"formula": "CaLa2Ni4Al2", "space_group": "C2/m", "property": "relaxed structure and formation energy", "method": {"name": "r²SCAN", "program": "dft", "known_error": "On alloys and other crystals with few anions or none in our tests, it missed measured formation enthalpies by 0.05 eV per atom and volumes by 1.5% on average. Its competing phases and elements may have used any of our builds. Put on one zero, their energies agreed within 0.13 meV per atom in nine of ten, but about one magnetic run in fifty ended in another state."}, "notes": ["A learned potential took the relaxation's first steps, and DFT finished it. No distortion of lower symmetry was looked for, except any that an order of spins or orbitals brings, so the crystal may be unstable against one.", "The hull is built from a list of measured and predicted phases of these elements, in the same method. Most of those were relaxed by a learned potential and then loosely by DFT, which in a few left the potential's cell as it was.", "In our tests the cohesive energies of 22 transition metals missed by 0.4 eV per atom on average, and a compound carries its elements' errors in proportion.", "The states at the Fermi level are averaged over about 0.1 eV.", "A label such as Ni1 counts that element's sites, in the structure's order.", "The formation energy is relative to fcc Ca, double hcp La, ferromagnetic fcc Ni and fcc Al.", "Our list of phases has no other structure of this formula, so none was compared."], "values": {"formation_energy_eV_per_atom": -0.414, "energy_above_hull_meV_per_atom": 30, "cohesive_energy_eV_per_atom": 4.39, "band_gap_eV": 0.0, "states_at_fermi_level_per_eV_per_atom": 0.58, "unenhanced_sommerfeld_coefficient_mJ_per_K2_per_mol_of_atoms": 1.37, "density_g_per_cm3": 5.72, "volume_Å3_per_atom": 19.57, "magnetic_order": "none", "dimensions_of_bonding": 3, "is_polar": false, "nearest_neighbours_Å": {"Ni–Al": 2.37, "Ca–Ni": 2.85, "La–Ni": 2.88}, "neighbours": {"Ca": "8 Ni (2 at 2.85, 2 at 3.25 and 4 at 3.29 Å, the nearest two 180° apart) and 6 Al (4 at 3.41 and 2 at 3.50 Å)", "La": "6 Ni at 2.88 to 3.05 Å, 4 Al (1 at 3.21 and 3 at 3.40 Å), 3 La (1 at 3.44 and 2 at 3.76 Å) and 2 Ca at 3.78 Å", "Ni1": "2 Al at 2.54 Å, 2 Ni at 2.59 and 2.74 Å, 5 La (2 at 3.01, 1 at 3.04 and 2 at 3.05 Å) and 1 Ca at 3.25 Å", "Ni2": "3 Al (2 at 2.37 and 1 at 2.42 Å), 3 Ni (2 at 2.56 and 1 at 2.59 Å), 3 Ca (1 at 2.85 and 2 at 3.29 Å) and 1 La at 2.88 Å", "Al": "5 Ni (2 at 2.37, 1 at 2.42 and 2 at 2.54 Å), 4 La (1 at 3.21 and 3 at 3.40 Å) and 3 Ca (2 at 3.41 and 1 at 3.50 Å) [distorted icosahedron]"}, "lowest_mixture_of_other_formulas": [{"formula": "LaNi2Al", "space_group": "R-3m", "share_of_atoms": 0.889, "formation_energy_eV_per_atom": -0.5, "structure_is_from": "Alexandria"}, {"formula": "Ca", "share_of_atoms": 0.111}], "energy_above_that_mixture_meV_per_atom": 30}, "structure": {"cell": {"a": 10.403, "b": 4.164, "c": 8.23, "beta": 98.78}, "sites": [["Ca", "2a", 0, 0, 0], ["La", "4i", 0.3806, 0, 0.6236], ["Ni", "4i", 0.0909, 0, 0.6396], ["Ni", "4i", 0.2543, 0, 0.911], ["Al", "4i", 0.3202, 0, 0.2055]], "relaxed_in": "r²SCAN", "before_relaxation": {"source": "a calculated one from the Open Quantum Materials Database", "space_group": "C2/m", "cell": {"a": 10.261, "b": 4.168, "c": 8.263, "beta": 99.2}, "sites": [["Ca", "2a", 0, 0, 0], ["La", "4i", 0.3786, 0, 0.6247], ["Ni", "4i", 0.0864, 0, 0.6369], ["Ni", "4i", 0.257, 0, 0.9135], ["Al", "4i", 0.3198, 0, 0.2108]]}}, "notes_on_the_results": {"notes": ["No lower state came from starting with parallel or opposed spins."]}, "run_times": {"relaxation_and_ground_state": ["The learned potential PET-OMat, first guess at the structure, which DFT may not use (9 atoms): 11 s on 4 vCPUs (AMD EPYC).", "r²SCAN single point, 2 runs (9 atoms): 13 s (200 k-points, light settings) and 20 s (60 k-points, spin-polarised) on 4 vCPUs (AMD EPYC).", "r²SCAN single point, 9 runs: from 9 s to 16 s (both of those: 9 atoms, 200 k-points, spin-polarised, light settings) on 16 vCPUs (AMD EPYC), summing to 1.8 min.", "r²SCAN relaxation (9 atoms, 225 k-points, 5 steps): 14 s on 16 vCPUs (AMD EPYC).", "r²SCAN single point with band energies (9 atoms, 288 k-points, bands at 348 k-points): 16 s on 16 vCPUs (AMD EPYC).", "Together these used 39 vCPU-minutes."]}}